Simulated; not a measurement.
{"formula": "Cs2KMn(CN)6", "space_group": "P2_1/c", "property": "infrared spectrum", "method": {"name": "r²SCAN, from the harmonic vibrations at Γ and the Born charges, with those charges from Berry phases, and with the electronic permittivity in HSE06", "program": "dft", "known_error": "In our tests of r²SCAN on 200 measured infrared and Raman lines of 41 crystals, half of the frequencies were within 1.6% and nine in ten within 7%, soft ones worst, but no intensity was compared with a measurement; none of those tests was on a magnet."}, "notes": ["In our tests HSE06's electronic permittivity was 5% below the measured one in MnO, and 7 to 25% below PBEsol+U's in four oxides.", "By symmetry, the optical modes are 21Ag + 21Bg, seen in Raman spectra alone; and 26Au + 25Bu, seen in infrared spectra alone.", "Only a few kinds of bond are examined in naming a mode's motion, so it may also stretch others.", "The lines are at their harmonic, transverse frequencies. Stability away from Γ wasn't calculated. Intensities are areas, averaged over directions and for a mole of the formula as it's written. A relative one has the largest as 100, and is null where symmetry forbids the line. Brackets give the direction of the field that is absorbed. Only the main shares of the kinetic energy are given.", "The remaining notes are on the crystal's structure and ground state.", "r²SCAN can choose the wrong magnetic order, or give one to a crystal that really has none."], "caution": "The crystal's structure or ground state is in some doubt; see the notes after the results.", "values": {"infrared_active_lines": 51, "strongest_line_cm-1": 2141, "its_intensity_km_per_mol": 178, "total_intensity_km_per_mol": 1274, "highest_polar_longitudinal_frequency_cm-1": 2163, "lines": [{"frequency_cm-1": 25, "symmetry": "Au (∥ b)", "relative_intensity": 0, "raman_active": false, "kinetic_energy": "Cs 62%, N 16%"}, {"frequency_cm-1": 35, "symmetry": "Ag", "relative_intensity": null, "raman_active": true, "kinetic_energy": "Cs 86%"}, {"frequency_cm-1": 35, "symmetry": "Bg", "relative_intensity": null, "raman_active": true, "kinetic_energy": "Cs 85%"}, {"frequency_cm-1": 38, "symmetry": "Ag", "relative_intensity": null, "raman_active": true, "kinetic_energy": "Cs 86%"}, {"frequency_cm-1": 38, "symmetry": "Au (∥ b)", "relative_intensity": 1, "raman_active": false, "kinetic_energy": "Cs 85%"}, {"frequency_cm-1": 39, "symmetry": "Bg", "relative_intensity": null, "raman_active": true, "kinetic_energy": "Cs 83%"}, {"frequency_cm-1": 42, "symmetry": "Bu (⊥ b)", "relative_intensity": 11, "raman_active": false, "kinetic_energy": "Cs 37%, N 25%, C 19%"}, {"frequency_cm-1": 47, "symmetry": "Ag", "relative_intensity": null, "raman_active": true, "kinetic_energy": "Cs 90%"}, {"frequency_cm-1": 48, "symmetry": "Bu (⊥ b)", "relative_intensity": 8, "raman_active": false, "kinetic_energy": "Cs 72%"}, {"frequency_cm-1": 53, "symmetry": "Au (∥ b)", "relative_intensity": 0, "raman_active": false, "kinetic_energy": "Cs 26%, C 20%, Mn 19%"}, {"frequency_cm-1": 53, "symmetry": "Bg", "relative_intensity": null, "raman_active": true, "kinetic_energy": "Cs 95%"}, {"frequency_cm-1": 59, "symmetry": "Bu (⊥ b)", "relative_intensity": 6, "raman_active": false, "kinetic_energy": "Cs 24%, K 21%, Mn 20%"}, {"frequency_cm-1": 62, "symmetry": "Bu (⊥ b)", "relative_intensity": 16, "raman_active": false, "kinetic_energy": "Cs 39%, N 19%, C 15%"}, {"frequency_cm-1": 64, "symmetry": "Au (∥ b)", "relative_intensity": 0, "raman_active": false, "kinetic_energy": "Mn 25%, C 22%, K 20%"}, {"frequency_cm-1": 65, "symmetry": "Bg", "relative_intensity": null, "raman_active": true, "kinetic_energy": "N 67%, C 19%", "motion": "shifts CN groups"}, {"frequency_cm-1": 68, "symmetry": "Ag", "relative_intensity": null, "raman_active": true, "kinetic_energy": "N 58%, Cs 25%, C 17%", "motion": "shifts CN groups"}, {"frequency_cm-1": 69, "symmetry": "Au (∥ b)", "relative_intensity": 15, "raman_active": false, "kinetic_energy": "Cs 41%, N 17%"}, {"frequency_cm-1": 81, "symmetry": "Bg", "relative_intensity": null, "raman_active": true, "kinetic_energy": "N 66%, C 22%", "motion": "shifts CN groups"}, {"frequency_cm-1": 84, "symmetry": "Au (∥ b)", "relative_intensity": 1, "raman_active": false, "kinetic_energy": "N 76%", "motion": "shifts CN groups"}, {"frequency_cm-1": 87, "symmetry": "Au (∥ b)", "relative_intensity": 3, "raman_active": false, "kinetic_energy": "N 47%, K 30%"}, {"frequency_cm-1": 88, "symmetry": "Bu (⊥ b)", "relative_intensity": 6, "raman_active": false, "kinetic_energy": "N 73%", "motion": "shifts CN groups"}, {"frequency_cm-1": 88, "symmetry": "Ag", "relative_intensity": null, "raman_active": true, "kinetic_energy": "N 72%, C 22%", "motion": "shifts CN groups"}, {"frequency_cm-1": 98, "symmetry": "Bu (⊥ b)", "relative_intensity": 0, "raman_active": false, "kinetic_energy": "N 53%", "motion": "shifts CN groups"}, {"frequency_cm-1": 103, "symmetry": "Au (∥ b)", "relative_intensity": 3, "raman_active": false, "kinetic_energy": "N 72%", "motion": "shifts CN groups"}, {"frequency_cm-1": 104, "symmetry": "Ag", "relative_intensity": null, "raman_active": true, "kinetic_energy": "N 81%, C 19%", "motion": "shifts CN groups"}, {"frequency_cm-1": 105, "symmetry": "Bu (⊥ b)", "relative_intensity": 29, "raman_active": false, "kinetic_energy": "N 55%, K 27%"}, {"frequency_cm-1": 109, "symmetry": "Au (∥ b)", "relative_intensity": 0, "raman_active": false, "kinetic_energy": "K 40%, N 40%"}, {"frequency_cm-1": 110, "symmetry": "Bg", "relative_intensity": null, "raman_active": true, "kinetic_energy": "N 69%, C 27%", "motion": "shifts CN groups"}, {"frequency_cm-1": 111, "symmetry": "Bu (⊥ b)", "relative_intensity": 25, "raman_active": false, "kinetic_energy": "K 42%, N 36%"}, {"frequency_cm-1": 113, "symmetry": "Au (∥ b)", "relative_intensity": 4, "raman_active": false, "kinetic_energy": "N 49%, K 23%"}, {"frequency_cm-1": 114, "symmetry": "Bu (⊥ b)", "relative_intensity": 7, "raman_active": false, "kinetic_energy": "N 53%, K 24%"}, {"frequency_cm-1": 130, "symmetry": "Ag", "relative_intensity": null, "raman_active": true, "kinetic_energy": "N 72%, C 24%", "motion": "shifts CN groups"}, {"frequency_cm-1": 131, "symmetry": "Au (∥ b)", "relative_intensity": 42, "raman_active": false, "kinetic_energy": "N 74%", "motion": "shifts CN groups"}, {"frequency_cm-1": 138, "symmetry": "Bg", "relative_intensity": null, "raman_active": true, "kinetic_energy": "N 86%", "motion": "shifts CN groups"}, {"frequency_cm-1": 139, "symmetry": "Bu (⊥ b)", "relative_intensity": 0, "raman_active": false, "kinetic_energy": "N 70%", "motion": "shifts CN groups"}, {"frequency_cm-1": 144, "symmetry": "Ag", "relative_intensity": null, "raman_active": true, "kinetic_energy": "N 86%", "motion": "shifts CN groups"}, {"frequency_cm-1": 146, "symmetry": "Ag", "relative_intensity": null, "raman_active": true, "kinetic_energy": "N 86%", "motion": "shifts CN groups"}, {"frequency_cm-1": 147, "symmetry": "Bg", "relative_intensity": null, "raman_active": true, "kinetic_energy": "N 82%", "motion": "shifts CN groups"}, {"frequency_cm-1": 160, "symmetry": "Bg", "relative_intensity": null, "raman_active": true, "kinetic_energy": "N 85%", "motion": "shifts CN groups"}, {"frequency_cm-1": 161, "symmetry": "Au (∥ b)", "relative_intensity": 4, "raman_active": false, "kinetic_energy": "N 43%, K 41%"}, {"frequency_cm-1": 165, "symmetry": "Bu (⊥ b)", "relative_intensity": 31, "raman_active": false, "kinetic_energy": "N 51%, K 34%"}, {"frequency_cm-1": 172, "symmetry": "Bu (⊥ b)", "relative_intensity": 35, "raman_active": false, "kinetic_energy": "N 43%, K 42%"}, {"frequency_cm-1": 174, "symmetry": "Bu (⊥ b)", "relative_intensity": 3, "raman_active": false, "kinetic_energy": "N 48%, K 37%"}, {"frequency_cm-1": 175, "symmetry": "Au (∥ b)", "relative_intensity": 20, "raman_active": false, "kinetic_energy": "N 49%, K 38%"}, {"frequency_cm-1": 183, "symmetry": "Au (∥ b)", "relative_intensity": 0, "raman_active": false, "kinetic_energy": "N 45%, K 41%"}, {"frequency_cm-1": 301, "symmetry": "Bg", "relative_intensity": null, "raman_active": true, "kinetic_energy": "C 70%, N 30%", "motion": "turns CN groups"}, {"frequency_cm-1": 302, "symmetry": "Ag", "relative_intensity": null, "raman_active": true, "kinetic_energy": "C 69%, N 31%", "motion": "turns CN groups"}, {"frequency_cm-1": 308, "symmetry": "Ag", "relative_intensity": null, "raman_active": true, "kinetic_energy": "C 75%, N 25%", "motion": "turns CN groups"}, {"frequency_cm-1": 309, "symmetry": "Bg", "relative_intensity": null, "raman_active": true, "kinetic_energy": "C 74%, N 26%", "motion": "turns CN groups"}, {"frequency_cm-1": 324, "symmetry": "Bg", "relative_intensity": null, "raman_active": true, "kinetic_energy": "C 74%, N 26%", "motion": "turns CN groups"}, {"frequency_cm-1": 325, "symmetry": "Ag", "relative_intensity": null, "raman_active": true, "kinetic_energy": "C 72%, N 28%", "motion": "turns CN groups"}, {"frequency_cm-1": 355, "symmetry": "Bu (⊥ b)", "relative_intensity": 13, "raman_active": false, "kinetic_energy": "C 73%, N 25%", "motion": "turns CN groups"}, {"frequency_cm-1": 356, "symmetry": "Au (∥ b)", "relative_intensity": 10, "raman_active": false, "kinetic_energy": "C 74%, N 25%", "motion": "turns CN groups"}, {"frequency_cm-1": 361, "symmetry": "Bg", "relative_intensity": null, "raman_active": true, "kinetic_energy": "N 55%, C 45%", "motion": "shifts CN groups"}, {"frequency_cm-1": 361, "symmetry": "Ag", "relative_intensity": null, "raman_active": true, "kinetic_energy": "N 55%, C 45%", "motion": "shifts CN groups"}, {"frequency_cm-1": 364, "symmetry": "Au (∥ b)", "relative_intensity": 0, "raman_active": false, "kinetic_energy": "C 83%, N 16%", "motion": "turns CN groups"}, {"frequency_cm-1": 364, "symmetry": "Bu (⊥ b)", "relative_intensity": 0, "raman_active": false, "kinetic_energy": "C 83%, N 17%", "motion": "turns CN groups"}, {"frequency_cm-1": 369, "symmetry": "Bu (⊥ b)", "relative_intensity": 23, "raman_active": false, "kinetic_energy": "C 72%, N 27%", "motion": "turns CN groups"}, {"frequency_cm-1": 369, "symmetry": "Au (∥ b)", "relative_intensity": 11, "raman_active": false, "kinetic_energy": "C 72%, N 27%", "motion": "turns CN groups"}, {"frequency_cm-1": 381, "symmetry": "Ag", "relative_intensity": null, "raman_active": true, "kinetic_energy": "N 56%, C 44%", "motion": "shifts CN groups"}, {"frequency_cm-1": 381, "symmetry": "Bg", "relative_intensity": null, "raman_active": true, "kinetic_energy": "N 56%, C 44%", "motion": "shifts CN groups"}, {"frequency_cm-1": 384, "symmetry": "Bg", "relative_intensity": null, "raman_active": true, "kinetic_energy": "N 56%, C 44%", "motion": "shifts CN groups"}, {"frequency_cm-1": 385, "symmetry": "Ag", "relative_intensity": null, "raman_active": true, "kinetic_energy": "N 56%, C 44%", "motion": "shifts CN groups"}, {"frequency_cm-1": 397, "symmetry": "Bu (⊥ b)", "relative_intensity": 26, "raman_active": false, "kinetic_energy": "C 59%, N 31%"}, {"frequency_cm-1": 398, "symmetry": "Au (∥ b)", "relative_intensity": 14, "raman_active": false, "kinetic_energy": "C 59%, N 32%"}, {"frequency_cm-1": 420, "symmetry": "Ag", "relative_intensity": null, "raman_active": true, "kinetic_energy": "C 88%", "motion": "turns CN groups"}, {"frequency_cm-1": 420, "symmetry": "Au (∥ b)", "relative_intensity": 0, "raman_active": false, "kinetic_energy": "C 83%", "motion": "turns CN groups"}, {"frequency_cm-1": 421, "symmetry": "Bu (⊥ b)", "relative_intensity": 3, "raman_active": false, "kinetic_energy": "C 83%, N 15%", "motion": "turns CN groups"}, {"frequency_cm-1": 421, "symmetry": "Bg", "relative_intensity": null, "raman_active": true, "kinetic_energy": "C 88%", "motion": "turns CN groups"}, {"frequency_cm-1": 430, "symmetry": "Bu (⊥ b)", "relative_intensity": 36, "raman_active": false, "kinetic_energy": "C 59%, N 24%, Mn 17%"}, {"frequency_cm-1": 432, "symmetry": "Au (∥ b)", "relative_intensity": 17, "raman_active": false, "kinetic_energy": "C 58%, N 25%, Mn 17%"}, {"frequency_cm-1": 440, "symmetry": "Ag", "relative_intensity": null, "raman_active": true, "kinetic_energy": "C 90%", "motion": "turns CN groups"}, {"frequency_cm-1": 441, "symmetry": "Bg", "relative_intensity": null, "raman_active": true, "kinetic_energy": "C 89%", "motion": "turns CN groups"}, {"frequency_cm-1": 455, "symmetry": "Ag", "relative_intensity": null, "raman_active": true, "kinetic_energy": "C 89%", "motion": "turns CN groups"}, {"frequency_cm-1": 455, "symmetry": "Bg", "relative_intensity": null, "raman_active": true, "kinetic_energy": "C 89%", "motion": "turns CN groups"}, {"frequency_cm-1": 468, "symmetry": "Au (∥ b)", "relative_intensity": 10, "raman_active": false, "kinetic_energy": "Mn 51%, C 30%, N 18%", "motion": "stretches Mn–C"}, {"frequency_cm-1": 468, "symmetry": "Bu (⊥ b)", "relative_intensity": 11, "raman_active": false, "kinetic_energy": "Mn 51%, C 31%, N 18%", "motion": "stretches Mn–C"}, {"frequency_cm-1": 515, "symmetry": "Bu (⊥ b)", "relative_intensity": 0, "raman_active": false, "kinetic_energy": "C 47%, Mn 43%"}, {"frequency_cm-1": 515, "symmetry": "Au (∥ b)", "relative_intensity": 0, "raman_active": false, "kinetic_energy": "C 47%, Mn 43%"}, {"frequency_cm-1": 540, "symmetry": "Au (∥ b)", "relative_intensity": 0, "raman_active": false, "kinetic_energy": "C 53%, Mn 37%"}, {"frequency_cm-1": 540, "symmetry": "Bu (⊥ b)", "relative_intensity": 0, "raman_active": false, "kinetic_energy": "C 53%, Mn 38%"}, {"frequency_cm-1": 2129, "symmetry": "Ag", "relative_intensity": null, "raman_active": true, "kinetic_energy": "C 55%, N 45%", "motion": "stretches C–N"}, {"frequency_cm-1": 2136, "symmetry": "Bg", "relative_intensity": null, "raman_active": true, "kinetic_energy": "C 55%, N 45%", "motion": "stretches C–N"}, {"frequency_cm-1": 2141, "symmetry": "Bu (⊥ b)", "relative_intensity": 100, "raman_active": false, "kinetic_energy": "C 55%, N 45%", "motion": "stretches C–N"}, {"frequency_cm-1": 2141, "symmetry": "Au (∥ b)", "relative_intensity": 35, "raman_active": false, "kinetic_energy": "C 55%, N 45%", "motion": "stretches C–N"}, {"frequency_cm-1": 2153, "symmetry": "Ag", "relative_intensity": null, "raman_active": true, "kinetic_energy": "C 56%, N 44%", "motion": "stretches C–N"}, {"frequency_cm-1": 2154, "symmetry": "Bg", "relative_intensity": null, "raman_active": true, "kinetic_energy": "C 56%, N 44%", "motion": "stretches C–N"}, {"frequency_cm-1": 2159, "symmetry": "Bu (⊥ b)", "relative_intensity": 68, "raman_active": false, "kinetic_energy": "C 55%, N 45%", "motion": "stretches C–N"}, {"frequency_cm-1": 2159, "symmetry": "Au (∥ b)", "relative_intensity": 4, "raman_active": false, "kinetic_energy": "C 55%, N 45%", "motion": "stretches C–N"}, {"frequency_cm-1": 2161, "symmetry": "Bu (⊥ b)", "relative_intensity": 22, "raman_active": false, "kinetic_energy": "C 55%, N 45%", "motion": "stretches C–N"}, {"frequency_cm-1": 2161, "symmetry": "Au (∥ b)", "relative_intensity": 41, "raman_active": false, "kinetic_energy": "C 55%, N 45%", "motion": "stretches C–N"}, {"frequency_cm-1": 2173, "symmetry": "Ag", "relative_intensity": null, "raman_active": true, "kinetic_energy": "C 56%, N 44%", "motion": "stretches C–N"}, {"frequency_cm-1": 2174, "symmetry": "Bg", "relative_intensity": null, "raman_active": true, "kinetic_energy": "C 56%, N 44%", "motion": "stretches C–N"}]}, "structure": {"cell": {"a": 7.67, "b": 8.234, "c": 13.417, "beta": 123.38}, "sites": [["Cs", "4e", 0.2164, 0.0755, 0.7438], ["K", "2a", 0, 0, 0], ["Mn", "2d", 0.5, 0, 0.5], ["C", "4e", 0.2581, 0.1283, 0.4673], ["C", "4e", 0.3299, 0.7002, 0.9554], ["C", "4e", 0.4082, 0.0228, 0.3317], ["N", "4e", 0.1121, 0.2033, 0.4454], ["N", "4e", 0.2263, 0.6838, 0.4273], ["N", "4e", 0.3546, 0.0395, 0.2325]], "relaxed_in": "r²SCAN", "starting_structure": "a measured one from the Crystallography Open Database"}, "ground_state": {"method": "r²SCAN", "program": "dft", "energy_above_hull_meV_per_atom": 135, "magnetic_order": "ferromagnetic", "kind_of_order_is_decided_in_this_method": false}, "notes_on_the_results": {"notes": ["The Born charges, as means over directions and each element's atoms, are 1.25 for Cs, 1.33 for K, 0.53 for Mn, 0.11 for C and −0.83 for N. A line's dipole needn't follow from the mean Born charges, since their principal values run from 0.09 to 0.85 for Mn, from −0.14 to 0.52 for C and from −1.33 to −0.54 for N.", "The remaining notes are on the crystal's structure and ground state.", "The magnetic order is undecided, since the lowest states are too close to rank with confidence. The spins lie 7.7 Å or more apart and hardly couple, so they would be paramagnetic at all but the lowest temperatures.", "Without a U, the gap in r²SCAN of a compound with moments on an open d shell can be several times too narrow."]}, "run_times": {"this_property": ["r²SCAN finite-difference Γ-point phonons with their ground state, 2 runs (32 atoms, spin-polarised): 93 min (60 k-points) and 8.7 h (240 k-points) on 16 vCPUs (Intel Xeon).", "r²SCAN single point with Berry-phase polarisation, 49 runs (32 atoms, 100 k-points, spin-polarised): 72 s to 6.2 min each on 16 vCPUs (Intel Xeon), summing to 3.1 h.", "HSE06 single point (32 atoms, 12 k-points, spin-polarised): 2.3 min on 16 vCPUs (Intel Xeon).", "HSE06 DFPT permittivity and Born charges with their ground state (32 atoms, 12 k-points, further k-points of its own for the field's response, spin-polarised): 10 min on 32 vCPUs (Intel Xeon).", "Together these used 220 vCPU-hours."]}}